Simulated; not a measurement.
{"formula": "Ti4Zn5Ga", "space_group": "C2/m", "property": "altermagnetism and spin splitting", "method": {"name": "r²SCAN", "program": "dft", "known_error": "Its classing of a given order agreed with a second analysis for all 137 antiferromagnets in our tests, so it is as sure as the calculated order and structure."}, "notes": ["The remaining notes are on the crystal's structure and ground state.", "r²SCAN can give a metal moments that are too large, or that the real one lacks, and can choose the wrong order."], "structure": {"cell": {"a": 14.275, "b": 3.899, "c": 5.599, "beta": 102.92}, "sites": [["Ti", "4i", 0.203, 0, 0.6083], ["Ti", "4i", 0.4004, 0, 0.2083], ["Zn", "2a", 0, 0, 0], ["Zn", "4i", 0.1982, 0, 0.0988], ["Zn", "4i", 0.3999, 0, 0.7073], ["Ga", "2c", 0, 0, 0.5]], "relaxed_in": "r²SCAN", "starting_structure": "a calculated one from the Alexandria database"}, "values": {"is_altermagnet": false, "largest_spin_moment_within_a_sphere_μB": 0.82}, "ground_state": {"method": "r²SCAN", "program": "dft", "energy_above_hull_meV_per_atom": 74, "magnetic_order": "antiferromagnetic"}, "notes_on_the_results": {"notes": ["In the calculated order, spins are parallel out to 3.82 Å, and opposed in all of the Ti1–Ti2 pairs at 3.87 Å and in none of the Ti1–Ti1 pairs at 3.90 Å. An element's sites are numbered as they come in the structure. The real crystal's pattern can be another.", "It isn't an altermagnet, since a translation takes one spin's atoms to the other's, which makes the two spins' bands the same at every k-point. None of the orders that were searched is one."]}}